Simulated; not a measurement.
{"formula": "Ca3Rh2Pd2As4", "space_group": "P-3m1", "property": "plasma frequency and Fermi velocity", "method": {"name": "r²SCAN", "program": "The DFT code and BoltzTraP2 26.3.1", "known_error": "In our tests on 28 metals, its plasma frequencies missed the measured ones by 13% in the median and were mostly too high, most of all in the magnets Fe and FeSn, at 1.7 and 2.6 times the measured."}, "notes": ["BoltzTraP2 interpolated the bands from 288 irreducible k-points. The sums over the Fermi surface are at 300 K, without spin–orbit coupling. The plasma frequency is Drude's, unscreened. All electrons are taken to have one mean free path λ, which isn't calculated. Correlations that make electrons heavier are left out."], "structure": {"cell": {"a": 4.163, "c": 15.082}, "sites": [["Ca", "1a", 0, 0, 0], ["Ca", "2c", 0, 0, 0.2736], ["Rh", "2d", "1/3", "2/3", 0.4394], ["Pd", "2d", "1/3", "2/3", 0.8605], ["As", "2d", "1/3", "2/3", 0.1387], ["As", "2d", "1/3", "2/3", 0.598]], "relaxed_in": "r²SCAN", "starting_structure": "a calculated one from the Alexandria database"}, "values": {"plasma_frequency_eV": 4.63, "rms_fermi_velocity_1e5_m_per_s": 5.79, "resistivity_times_mean_free_path_1e-16_ohm_m2": 15.7, "lowest_plasma_frequency_eV": 0.63, "highest_plasma_frequency_eV": 5.66, "resistivity_times_mean_free_path_along_best_axis_1e-16_ohm_m2": 10.7, "resistivity_times_mean_free_path_along_worst_axis_1e-16_ohm_m2": 296}, "ground_state": {"method": "r²SCAN", "program": "dft", "energy_above_hull_meV_per_atom": 36, "magnetic_order": "none"}, "notes_on_the_results": {"notes": ["The plasma frequency is 5.66 eV in the ab plane and 0.63 along c, with a root mean square of 4.63. On their own k-mesh, these sums have 0.50 states per eV and atom at the Fermi level.", "The resistivity times λ is 10.7 × 10⁻¹⁶ Ω m² in the ab plane and 296 along c, with a harmonic mean of 15.7."]}, "run_times": {"this_property": ["r²SCAN single point with band energies (11 atoms, 225 k-points, bands at 42 k-points): 24 s on 4 vCPUs (AMD EPYC).", "r²SCAN single point with band energies, 4 runs (11 atoms, 225 k-points): from 13 s (bands at 122 k-points) to 28 s (bands at 320 k-points) on 16 vCPUs (AMD EPYC), summing to 89 s.", "BoltzTraP2, band interpolation and Boltzmann transport, 3 runs (11 atoms, 8 bands): from 6 s (122 irreducible k-points) to 7 s (42 irreducible k-points) on 4 vCPUs (Intel Xeon), summing to 19 s.", "Together these used 27 vCPU-minutes."]}}